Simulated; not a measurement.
{"formula": "Sn2H3CPO3Cl2", "space_group": "P-1", "property": "surface energy and band edges", "of": {"face": "(0 0 1)", "termination": "Sn, with Cl at 0.46 Å beneath it as cut"}, "method": {"name": "r²SCAN+rVV10 on a slab, with HSE06 for the band edges that are marked so", "program": "dft", "known_error": "In our tests on ten faces, ionisation energies were on average 0.4 eV off in HSE06 and 0.8 in r²SCAN, and up to 1.1 and 1.7 too low (MgO), and seven faces' affinities 0.3 and 0.4 eV off on average, and up to 0.9 and 1.2; the surface energy is untested."}, "notes": ["Layers, chains or molecules can stay where the learned potential left them, with forces under the limit, so the outer atoms' moves are unsure.", "The cut breaks only long contacts, 7.0 Sn–Cl (3.19 Å) per nm², for the two new faces together.", "The slab is bare and stoichiometric. A learned potential (PET-OMat) chose its cut and starting positions, from which r²SCAN+rVV10 relaxed it, with its middle held. A reconstruction may have been missed.", "The values leave out spin–orbit coupling.", "The remaining notes are on the crystal's structure and ground state.", "The gap in r²SCAN+rVV10 is typically 20 to 30% too narrow, by our tests."], "values": {"surface_energy_J_per_m2": 0.21, "ionisation_energy_eV": 6.16, "electron_affinity_eV": 2.43, "ionisation_energy_hse06_eV": 6.43, "electron_affinity_hse06_eV": 2.15, "gap_at_face_eV": 3.74, "tensile_surface_stress_averaged_over_directions_N_per_m": 0.0, "outer_atoms_move_out_from_slab_middle_A": {"Sn": -0.07}}, "structure": {"cell": {"a": 4.698, "b": 6.06, "c": 13.56, "alpha": 80.92, "beta": 88.99, "gamma": 89.78}, "sites": [["Sn", "2i", 0.1853, 0.4382, 0.3664], ["Sn", "2i", 0.2114, 0.7573, 0.0688], ["H", "2i", 0.0296, 0.9669, 0.7137], ["H", "2i", 0.3541, -0.0123, 0.6431], ["H", "2i", 0.3454, 0.8453, 0.7696], ["C", "2i", 0.2602, 0.9843, 0.7174], ["P", "2i", 0.3293, 0.2406, 0.7602], ["O", "2i", 0.2052, 0.2334, 0.866], ["O", "2i", 0.2201, 0.436, 0.685], ["O", "2i", 0.3428, 0.7265, 0.2318], ["Cl", "2i", 0.2094, 0.333, 0.1029], ["Cl", "2i", 0.2203, 0.749, 0.4703]], "relaxed_in": "r²SCAN+rVV10", "starting_structure": "a measured one from the Crystallography Open Database", "slab": {"atoms": 48, "thickness_A": 26.8, "surface_cell": {"a": 4.7, "b": 6.06, "gamma": 89.8}}}, "ground_state": {"method": "r²SCAN+rVV10", "program": "dft", "energy_above_hull_meV_per_atom": 0, "magnetic_order": "none"}, "notes_on_the_results": {"notes": ["Another cut of this face gives 0.27 J/m².", "Some cuts of the crystal, or forms of them, were left out for a molecule that they have, so a lower one may have been missed. A crystal with a scheduled precursor beside another sort of molecule isn't calculated here, since that molecule could be a reagent, and Schedule 2B of the Chemical Weapons Convention lists the precursor as one for chemical weapons."]}, "run_times": {"this_property": ["The learned potential PET-OMat, first guess at the structure, which DFT may not use (24 atoms): 11 s on 4 vCPUs (Intel Xeon).", "The learned potential PET-OMat, screening and relaxations of candidate slabs, 4 runs: from 96 s (at most 128 atoms, 1 face) to 15 min (at most 128 atoms, 16 faces) on 16 vCPUs (AMD EPYC), summing to 28 min.", "r²SCAN+rVV10 relaxation in a fixed cell, 10 runs (cell with vacuum): from 12 s (24 atoms, 12 k-points, 6 steps) to 88 s (96 atoms, 8 k-points, 6 steps) on 16 vCPUs (AMD EPYC), summing to 8.5 min.", "r²SCAN+rVV10 single point, 16 runs: from 7 s (24 atoms, 40 k-points) to 55 s (96 atoms, 10 k-points, cell with vacuum) on 16 vCPUs, summing to 6.2 min.", "r²SCAN+rVV10 single point, 2 runs (24 atoms, 6 k-points, cell with vacuum): 14 to 15 s each on 4 vCPUs (AMD EPYC).", "r²SCAN+rVV10 single point with band energies, 6 runs: from 11 s (24 atoms, 24 k-points, bands at 1 k-point) to 1.7 min (96 atoms, 10 k-points, bands at 22 k-points, cell with vacuum) on 16 vCPUs (AMD EPYC), summing to 5.8 min.", "r²SCAN+rVV10 single point with band energies (24 atoms, 12 k-points, bands at 1 k-point): 10 s on 4 vCPUs (AMD EPYC).", "HSE06 single point with band energies (24 atoms, 12 k-points, bands at 4 k-points): 16 s on 16 vCPUs (AMD EPYC).", "HSE06 single point, 5 runs (cell with vacuum): from 19 s (24 atoms, 6 k-points) to 1.9 min (72 atoms, 3 k-points) on 16 vCPUs (AMD EPYC), summing to 4.8 min.", "Together these used 14 vCPU-hours.", "These runs were for 5 cuts of its faces together."]}}